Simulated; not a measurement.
{"material": "amorphous Al₈₂Zr₁₃Ta₅ oxide", "nominal_atomic_percent": {"Al": 31.36, "O": 61.76, "Ta": 1.91, "Zr": 4.97}, "how_its_cells_were_made": "The learned potential PET-MAD-S 1.6 cooled 6 melts of about 102 atoms (starting temperature 2900 to 3400 K) at 64 to 74 K/ps, with its pressure corrected to DFT's, to 45% of their starting temperature, and then to 300 K in a few ps. VASP, in r²SCAN+rVV10 without spin, then relaxed each glass's atoms and volume at 0 K. Springs kept the hot anions from pairing. So fast a quench leaves more disorder than a real glass has, and the composition may really crystallise or unmix.", "cell": "Number 1 of 6. One cell's values scatter about the glass's.", "atoms_in_the_cell": {"Al": 32, "O": 63, "Ta": 2, "Zr": 5}, "structure": {"method": "A learned potential's quench, last relaxed in r²SCAN+rVV10 by our DFT code.", "cubic_cell_side_angstrom": 10.464, "positions_angstrom": {"Al": [[4.46, 0.38, 0.49], [10.34, 3.23, 10.25], [3.4, 6.75, 9.88], [7.33, 8.62, 4.41], [0.71, 6.76, 2.55], [2.09, 4.63, 9.06], [2.48, 9.03, 1.66], [8.07, 2.33, 7.98], [1.82, 3.96, 4.71], [9.93, 9.22, 0.78], [5.16, 7.67, 7.27], [0.11, 6.65, 5.49], [2.32, 4.43, 1.58], [6.47, 10.12, 8.3], [8.79, 6.05, 0.5], [4.14, 8.79, 4.74], [9.5, 5.04, 8.06], [6.64, 6.28, 2.79], [7.73, 7.17, 8.52], [4.04, 7.05, 2.29], [6.4, 0.29, 3.17], [3.7, 0.14, 7.12], [4.47, 4.33, 3.62], [0.59, 7.63, 8.69], [7.5, 5.59, 5.81], [4.46, 3.56, 9.88], [1.38, 0.23, 9.85], [8.16, 1.58, 0.75], [7.1, 4.27, 9.54], [2.56, 6.47, 6.49], [5.51, 2.87, 1.67], [6.87, 3.13, 4.7]], "O": [[1.42, 3.84, 0.22], [4.01, 7.39, 5.9], [10.31, 5.69, 1.44], [10.07, 0.04, 3.82], [5.72, 10.3, 9.89], [5.58, 3.8, 8.54], [5.89, 7.46, 1.71], [0.55, 4.09, 8.2], [9.54, 2.37, 3.89], [4.96, 5.95, 3.33], [7.98, 4.12, 7.8], [3.32, 8.48, 3.21], [5.72, 9.41, 4.5], [3.0, 3.08, 8.65], [7.28, 6.07, 9.8], [5.11, 9.49, 7.32], [3.52, 5.04, 10.36], [9.16, 4.53, 9.94], [9.58, 2.62, 1.36], [2.32, 0.37, 8.25], [5.19, 10.19, 1.94], [7.37, 8.78, 8.97], [4.5, 7.35, 8.77], [3.12, 5.25, 7.56], [8.37, 9.28, 5.63], [5.99, 4.03, 0.48], [0.42, 0.36, 1.23], [6.75, 6.84, 7.04], [7.25, 6.86, 4.37], [1.97, 0.66, 3.45], [1.18, 3.55, 3.02], [8.73, 7.86, 0.81], [1.7, 6.48, 9.42], [6.09, 4.25, 5.86], [7.32, 0.88, 7.39], [1.54, 5.57, 5.37], [9.49, 6.79, 8.73], [0.45, 9.14, 9.65], [3.41, 7.78, 0.81], [3.76, 3.64, 2.2], [4.34, 1.67, 6.69], [7.87, 5.34, 1.98], [9.24, 5.9, 6.41], [2.78, 10.31, 0.48], [3.54, 4.02, 4.99], [0.81, 8.09, 4.54], [0.81, 8.39, 1.83], [6.85, 1.62, 1.89], [10.11, 6.06, 3.84], [7.81, 2.39, 9.71], [1.12, 7.44, 7.0], [0.34, 1.67, 9.47], [9.5, 2.07, 6.99], [3.02, 9.86, 5.62], [4.45, 2.08, 0.4], [7.09, 1.36, 4.59], [0.43, 0.11, 6.31], [8.51, 10.35, 0.53], [1.48, 2.65, 5.74], [2.38, 6.02, 2.44], [5.88, 3.39, 3.33], [7.59, 9.44, 2.84], [8.14, 4.34, 4.57]], "Ta": [[0.38, 1.52, 2.76], [1.21, 9.87, 4.8]], "Zr": [[6.89, 9.0, 0.76], [9.4, 4.37, 2.98], [8.83, 0.71, 5.56], [4.34, 3.6, 6.95], [1.09, 2.03, 7.51]]}}, "density": {"method": "The volume that VASP's r²SCAN+rVV10 gave after the learned potential's quench.", "known_error": "It was 4% from the measured density (root mean square) in 45 oxide glasses and dense films.", "g_per_cm3": 3.9}, "thermal_conductivity": {"method": "Calculated by the harmonic theory of Allen and Feldman, in r²SCAN+rVV10 without spin, by our plane-wave PAW DFT code. That relaxed the cell's atoms again at its volume, to 0.003 eV/Å, and found its force constants by perturbation theory, at 500 eV and Γ. They were interpolated to 4×4×4 wavevectors, with the long-ranged forces of the Born charges. A mode's diffusivity sums its couplings to the others by the heat flux, and we gave that sum's delta function a Gaussian's standard deviation of 1.4 meV, which is four spacings of the lower half of the modes. The modes have Bose–Einstein statistics, and the structure is frozen at every temperature. Anharmonicity, the long free paths of sound waves, any electrons' heat and a film's interfaces are left out.", "known_error": "It usually reads low, and it failed its check on films. For about 55 bulk oxide glasses at room temperature, it gave a median 0.8 of the measured value, and 0.65 to 1.1 for eight in ten. About a quarter of those were measured as diffusivities, which we multiplied by our own heat capacities. For 19 oxide and nitride films the median was 0.8 too, but that range was 0.5 to 1.6, and it predicted the changes between one laboratory's films no better than assuming none. In–Zn and In–Ga–Zn oxides read 0.45 to 0.75, and no oxide of Hf or Zr could be checked. Other temperatures are nearly unchecked, and the cold values can be much lower still, as Si₃N₄'s was at 100 K.", "at_300_k_w_per_m_k": 1.24, "along_x_y_and_z_at_300_k_w_per_m_k": [1.25, 1.26, 1.23], "by_temperature_w_per_m_k": {"100 K": 0.488, "150 K": 0.762, "200 K": 0.974, "250 K": 1.13, "300 K": 1.24, "400 K": 1.39, "500 K": 1.48, "600 K": 1.53}}, "dielectric_response": {"method": "Perturbation theory in r²SCAN+rVV10 by our DFT code, on a shifted 2×2×2 mesh, with the ions' part from the harmonic modes at Γ. One soft mode can dominate that part in a cell.", "known_error": "These weren't themselves checked against measurements. In 356 oxide cells both constants were a median 2% above those of a method in VASP, whose static constant erred by about 25% against measured oxides. That one was 1.6 to 1.8 times too high for five of nine films with much La or Zr, and only 0.4 to 0.6 of the four highest measured constants, those of Nb₂O₅, SrTa₂O₆, LaLuO₃ and a bismuth borate.", "electronic_dielectric_constant": 3.18, "static_dielectric_constant": 11.1, "mean_born_charges_e": {"Al": 2.85, "O": -1.96, "Ta": 4.82, "Zr": 4.56}}, "run_times": ["r²SCAN+rVV10 relaxation, perturbation theory with a field and Allen–Feldman sums in our DFT code (102 atoms): 383 s on 16 vCPUs (AMD EPYC)."]}